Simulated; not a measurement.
{"formula": "LaVF6", "space_group": "Fm-3m", "property": "Bader charges", "method": {"name": "r²SCAN+U (U = 1 eV on V), with Bader's analysis of the density", "program": "our DFT code", "known_error": "In our tests on over 100 crystals, our DFT code's and VASP's mean charges of an element differed by 0.01 e in the median, and by about 0.3 e at most, in perchlorates, where our DFT code's match a calculation with all the electrons."}, "notes": ["A Bader charge is not an oxidation state: in a salt it's usually smaller, and in an alloy it also counts how the atoms share the space.", "Our own script averages the atoms' charges, and gives any maximum of the density on a bond between two like atoms of a non-metal or metalloid to those atoms.", "The remaining notes are on the crystal's structure and ground state.", "In our tests on five chlorides and bromides, the gap in r²SCAN with a U was up to 1.5 eV too narrow. We have tested no fluoride, whose gap may be several eV too narrow.", "r²SCAN+U can choose the wrong magnetic order, or give one to a crystal that really has none."], "caution": "The crystal's structure or ground state is in some doubt; see the notes after the results.", "structure": {"cell": {"a": 8.547}, "sites": [["La", "4a", 0, 0, 0], ["V", "4b", 0.5, 0.5, 0.5], ["F", "24e", 0.2728, 0, 0]], "relaxed_in": "r²SCAN+U (U = 1 eV on V)", "starting_structure": "a calculated one from the Alexandria database"}, "values": {"mean_charges_e": {"La": 2.41, "V": 2.17, "F": -0.76}, "mean_basin_volumes_Å3": {"La": 19.7, "V": 7.8, "F": 17.2}}, "ground_state": {"method": "r²SCAN+U", "program": "our DFT code", "energy_above_hull_meV_per_atom": 93, "magnetic_order": "ferromagnetic", "kind_of_order_is_decided_in_this_method": false}, "notes_on_the_results": {"notes": ["The basins leave out 16% of the cell, where the density is under 0.001 electrons per bohr³.", "The remaining notes are on the crystal's structure and ground state.", "The magnetic order is undecided, since the lowest states are too close to rank with confidence.", "The gap depends on the order: in r²SCAN+U and on the same k-points, another state, with opposed spins and no net moment, has a gap that is 0.09 eV wider."]}, "run_times": {"this_property": ["Our DFT code, r²SCAN+U single point with Bader charges (8 atoms, 6×6×6 k-mesh, spin-polarised): 22 s on 4 vCPUs (AMD EPYC)."]}}